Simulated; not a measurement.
{"formula": "Li5Tl2", "space_group": "R-3m", "property": "vacancy", "of": {"defect": "Tl vacancy", "charge": 0}, "method": {"name": "r²SCAN supercell, relaxed in a fixed cell", "program": "dft", "known_error": "In 25 pure metals the vacancy's energy was 0.3 eV from the measured one on average and up to 1.1 eV off; no alloy or metallic compound was checked, and of magnetic compounds only two oxides, whose O vacancies were 0.3 and 0.9 eV too high."}, "notes": ["It is in a supercell of 56 atoms that repeats every 9.4 Å.", "Its cell was run without spin, so no moment was looked for.", "In the compound the chemical potential of Tl is at most its element's, and wherever it is lower, the vacancy costs less by as much.", "The values leave out spin–orbit coupling."], "caution": "Some of these results are doubtful; see the notes after them.", "values": {"formation_energy_with_its_atom_put_in_its_element_eV": 1.23, "the_same_with_no_atom_moved_eV": 1.46, "element_as": "hcp Tl (space group P6_3/mmc)", "change_of_net_moment_muB": null}, "structure": {"cell": {"a": 4.698, "c": 20.353}, "sites": [["Li", "3a", 0, 0, 0], ["Li", "6c", 0, 0, 0.146], ["Li", "6c", 0, 0, 0.2875], ["Tl", "6c", 0, 0, 0.4258]], "relaxed_in": "r²SCAN", "starting_structure": "a measured one from the Crystallography Open Database"}, "ground_state": {"method": "r²SCAN", "program": "dft", "energy_above_hull_meV_per_atom": 0, "magnetic_order": "none"}, "notes_on_the_results": {"notes": ["Relaxing moves the nearest atoms: 13 Li by between 0.10 Å inwards and 0.24 Å outwards; 1 Tl by 0.42 Å inwards.", "One Tl lies 8.7 Å away, about as far as the supercell reaches, yet its bond to one Li, which is 5.6 Å from the defect, goes from 3.30 to 3.19 Å. So the distortion may be that of the defect and its copies together, and a lone one's may differ. A learned potential (PET-OMat) gave DFT its first guess, and found no other low minimum by pushing the atoms around this vacancy. From the undistorted crystal, DFT reached the same energy."]}, "run_times": {"this_property": ["The learned potential PET-OMat, relaxations of a supercell with a vacancy (55 atoms, 1 defect position): 28 s on 16 vCPUs (AMD EPYC).", "r²SCAN relaxation in a fixed cell, 3 runs (25 k-points): from 15 s (56 atoms, 4 steps) to 20 s (55 atoms, 6 steps) on 16 vCPUs (AMD EPYC), summing to 53 s.", "r²SCAN single point, 2 runs (7 atoms): 7 s (200 k-points) and 18 s (1,568 k-points) on 4 vCPUs (AMD EPYC).", "r²SCAN single point, 3 runs: from 11 s (55 atoms, 25 k-points) to 51 s (56 atoms, 196 k-points) on 16 vCPUs (AMD EPYC), summing to 1.7 min.", "Together these used 51 vCPU-minutes.", "Its runs, timed or not, include those on the perfect crystal, but not any shared ones behind its element's energy."]}}